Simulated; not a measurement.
{"formula": "Hf3TiN4", "space_group": "Pm-3m", "property": "dilute substitutional solute", "of": {"solute": "Cu"}, "method": {"name": "r²SCAN supercell, relaxed in a fixed cell and corrected for its strain", "program": "dft", "known_error": "In pure non-magnetic metals, plain r²SCAN missed 22 measured heats of solution by 0.13 eV on average and up to 0.5, 32 changes of volume by 0.6 Å³ and up to 3.8, with transition metals' the worst, and 18 bindings with a vacancy by 0.07 eV and up to 0.2, and all three heats at saturation were 0.3 to 0.7 eV too high; no compound was checked; no magnet was checked in this functional."}, "notes": ["Those differ slightly, which adds to the error of any difference between the runs, and can by itself fail a check.", "One atom of Cu took the place of one of Ti or Hf or N in an antiferromagnetic supercell of 96 atoms that repeats every 10.0 Å, and the atoms were relaxed in the fixed cell. Each of six unlike sites was calculated.", "No site between the atoms was calculated. Each relaxation kept its starting symmetry, so a lower form with less would have been missed. Zero-point motion and the entropy of vibrations are left out.", "An element's sites are numbered in the order in which the structure lists them.", "The values leave out spin–orbit coupling."], "caution": "The crystal's structure or ground state is in some doubt; see the notes after the results.", "structure": {"cell": {"a": 4.469}, "sites": [["Hf", "3c", 0, 0.5, 0.5], ["Ti", "1a", 0, 0, 0], ["N", "1b", 0.5, 0.5, 0.5], ["N", "3d", 0.5, 0, 0]], "relaxed_in": "r²SCAN", "starting_structure": "an ordered model of a disordered alloy, made by putting other elements into a structure from the Materials Project or the Crystallography Open Database and relaxing it with the learned potential PET-OMat"}, "values": {"replaces": "Ti", "heat_of_solution_from_its_element_eV": 0.98, "chemical_potential_of_the_replaced_atom_for_that_heat_from_its_element_eV": -2.13, "heat_of_solution_at_saturation_eV": 0.98, "change_of_volume_Å3_per_solute_atom": 0.5}, "ground_state": {"method": "r²SCAN", "program": "dft", "energy_above_hull_meV_per_atom": 42, "magnetic_order": "antiferromagnetic"}, "notes_on_the_results": {"notes": ["Its heat of solution on Ti is 0.98 eV, counted from fcc Cu (space group Fm-3m). That is for the growth of the host that favours the solute most, with a chemical potential, counted from the element at 0 K, of −2.13 eV for Ti, in equilibrium with solid TiN from the Materials Project and solid Hf₁₁N₁₂ from OQMD. It would be 1.64 eV on Hf, 1.67 eV on Hf, 2.90 eV on N2, 2.91 eV on N2 and 4.14 eV on N1, in the growth that favours each. So those differences aren't site preferences. In a growth in which the host is poorest in Ti, the Cu prefers the site of Ti to that of Hf by 0.66 eV. In a growth in which the host is poorest in Hf, the Cu prefers the site of Ti to that of Hf by 0.66 eV. In a growth in which the host is poorest in N, the Cu prefers the site of Ti to that of Hf by 0.66 eV. None of the compounds of Cu that were calculated would form first in that growth, so the heat at saturation is the same. The higher that is, the less dissolves. The host lies 42 meV per atom above its competing phases, which set the chemical potentials. Its own atoms' are on average that much higher, and one element's may be several times that, which would shift the heats.", "Relaxing moves the nearest atoms: 6 N by 0.09 Å outwards on average. By the cell's stress and the host's bulk modulus, each atom of Cu would swell the crystal by 0.5 Å³, or 4% of a mean atom's volume. The Cu itself has next to no moment. The cell has a net moment of 0.25 μB.", "With the Cu on N2, a check fails. It changes the moments of atoms over 5.5 Å away by up to 0.6 μB, so the supercell has left the crystal's magnetic state. That bears on no value, but does on any figure above for that site or pair.", "The remaining notes are on the crystal's structure and ground state.", "Only some starts reach its moments, and DFT often gives such a metal moments that the real one lacks, so this one's may not be real.", "Relaxing the crystal in its magnetic order failed or led to another order, so its structure is not its own minimum."]}, "run_times": {"this_property": ["Choice of a supercell: 2 s on 16 vCPUs (AMD EPYC).", "r²SCAN single point, 11 runs (spin-polarised): from 64 s (16 atoms, 864 k-points) to 4.2 min (96 atoms, 18 k-points) on 16 vCPUs, summing to 30 min.", "r²SCAN single point, 5 runs (96 atoms, 144 k-points, spin-polarised): 7.3 to 45 min each on 32 vCPUs, summing to 1.8 h.", "r²SCAN relaxation in a fixed cell, 10 runs (96 atoms, 18 k-points, spin-polarised): from 2.6 min (2 steps) to 9.0 min (6 steps) on 16 vCPUs, summing to 53 min.", "r²SCAN relaxation in a fixed cell, with its SCF unconverged (96 atoms, 18 k-points, spin-polarised): 38 min on 16 vCPUs (AMD EPYC).", "r²SCAN relaxation in a fixed cell (96 atoms, 18 k-points, spin-polarised, 6 steps): 3.5 h on 32 vCPUs (Intel Xeon).", "r²SCAN relaxation in a fixed cell, 2 runs (96 atoms, 18 k-points, spin-polarised, 6 steps): 83 min to 3.3 h each on 16 vCPUs (AMD EPYC).", "r²SCAN single point, 3 runs (96 atoms, 18 k-points, spin-polarised): 49 to 79 min each on 16 vCPUs (AMD EPYC), summing to 3.0 h.", "r²SCAN single point, 2 runs (96 atoms, spin-polarised): 3.9 h (144 k-points) and 4.1 h (18 k-points) on 32 vCPUs.", "r²SCAN single point, with its SCF unconverged (96 atoms, 18 k-points, spin-polarised): 2.4 h on 16 vCPUs (AMD EPYC).", "Together these used 619 vCPU-hours.", "Its runs, timed or not, include those on the perfect crystal, but not any shared ones behind its elements' energies and its competing phases."]}}